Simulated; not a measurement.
{"formula": "Y3Ru2Ge", "space_group": "P4/mmm", "property": "optical response and colour of a metal", "method": {"name": "r²SCAN", "program": "dft", "known_error": "In our tests on 21 metals, its reflectance near 633 nm missed the measured one by 4 percentage points in the median, but by 19 to 28 in copper, TiN and AuAl₂, and in an earlier test by 38 in VN."}, "notes": ["The spectrum is that of independent particles, without local fields or spin–orbit coupling. The free electrons' damping isn't calculated, but taken as 0.1 eV. The transitions between bands are smeared by 0.1 eV, and their lifetimes, which would smooth peaks and dips, are left out.", "A reflectance is a flat surface's at normal incidence, and the colour is that of its mirror reflection in daylight. They and ε are means over polarisations. The film is free-standing and has that mean ε, and the sunlight is AM1.5G. The sphere is far smaller than the wavelength, and a value for a range is a mean over photon energy. The dip is the lowest clear local minimum from 390 to 750 nm, and its place is only rough.", "The lowest plasmon is taken as the first energy at which ε₁ rises through zero with an ε₂ under 2, or under 5 if that zero is sharp. The strongest peak of energy loss can lie far higher. Over 8 eV ε₁ often grazes zero, so the plasmon can be many eV wide, and another zero could have counted. Its energy hasn't been tested against measurement."], "values": {"unscreened_plasma_energy_of_free_electrons_eV": 4.82, "least_unscreened_plasma_energy_over_polarisations_eV": 3.64, "polarisation_of_plasmon_and_onset": "across c", "lowest_plasmon_eV": 13.24, "interband_onset_eV": null, "reflectance_percent": {"450 nm": 43, "550 nm": 51, "633 nm": 57, "650 nm": 57}, "permittivity_at_633_nm": {"ε1": -4.3, "ε2": 17}, "dip_in_reflectance": {"wavelength_nm": 460, "reflectance_percent": 43}, "interband_ε2": {"0.5 eV": 14, "0.75 eV": 26, "1 eV": 49, "1.25 eV": 39, "1.5 eV": 24, "2 eV": 16, "3 eV": 13, "5 eV": 8.1}, "plasmonic_quality_−ε1/ε2_at_633_nm": 0.25, "colour_CIELAB": {"L*": 77, "a*": 2, "b*": 8, "C*": 9}, "sunlight_absorbed_by_an_opaque_piece_percent": 41, "daylight_through_a_10_nm_film_percent": 30, "width_of_hyperbolic_range_eV": 0.0, "absorption_of_a_small_sphere_in_water_um2_per_um3": {"400 to 700 nm": 17, "700 to 1350 nm": 4.9}, "mean_interband_ε2_from_800_to_2500_nm": 32}, "structure": {"cell": {"a": 3.498, "c": 10.065}, "sites": [["Y", "1a", 0, 0, 0], ["Y", "2g", 0, 0, 0.3234], ["Ru", "2h", 0.5, 0.5, 0.1676], ["Ge", "1d", 0.5, 0.5, 0.5]], "relaxed_in": "r²SCAN", "starting_structure": "a guess, made by putting other elements into a known structure and scaling its cell"}, "ground_state": {"method": "r²SCAN", "program": "dft", "energy_above_hull_meV_per_atom": 101, "magnetic_order": "none"}, "notes_on_the_results": {"notes": ["The free electrons' plasma energy is 4.82 eV (5.3 across c and 3.6 along c). The plasmon is given for light polarised across c, where the crystal conducts best. That polarisation's ε₁ first rises through zero at 2.51 eV, but with an ε₂ of 12 that is too damped to count as a plasmon. The lowest zero that is sharp, or has little loss, is the plasmon at 13.24 eV.", "Up to 8 eV, the mean ε₂ of the transitions between bands has local peaks of 51 at 1.1 eV and 16 at 4.2 eV. For light polarised across c, the ε₂ of the transitions between bands is already over 1 at 0.3 eV, the lowest energy that is looked at, so no onset is given. A clear window, in which it stays under 1 just above the plasmon, is looked for only where the plasmon lies under 5 eV.", "The absorption of a small sphere of it in water has no strong, clear peak between 0.5 and 5 eV, but rises to 64 μm² per μm³ by 5 eV. The sphere's plasmon needs ε₁ near −3.5 and a small ε₂.", "From 3.52 eV to 4.17 eV, ε₁ is negative for one polarisation and positive for another, and that is the widest of several such stretches. But to count as hyperbolic it has to be larger in size than ε₂ in both, and no such range is 0.05 eV wide. Within that stretch it comes nearest at 4.07 eV, where ε is 1.7 + 15i across c and −1.6 + 15i along c."]}, "run_times": {"this_property": ["r²SCAN single point with independent-particle optics (6 atoms, 486 k-points, 102 bands, k·p interpolation between the k-points): 59 s on 4 vCPUs (AMD EPYC)."]}}